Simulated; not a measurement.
{"formula": "Li(NH3)BH4", "space_group": "Pnma", "property": "point defect", "of": {"defect": "N vacancy"}, "method": {"name": "DD-RSH-CAM supercell at one k-point, with the atoms held where r²SCAN+rVV10 left them after a search in PBEsol, and corrected for its size", "program": "VASP 6.6.1, with our DFT code for the band gap and the permittivities, and pydefect 0.10.1 for the correction", "known_error": "Seven anion vacancies' levels were 0.2 eV from measured ones on average."}, "notes": ["Charges from +3 to −1 were calculated, in a supercell of 160 atoms whose images lie 10.5 Å apart. There, at one mean-value k-point, away from Γ, VASP relaxed 14 defect structures with PBEsol, and then, with r²SCAN+rVV10, the best at each charge that the defect held. A relaxation stops, often at its first step in the second functional, once it is predicted to gain under 4 meV more in the first or 8 meV in the second, and that gain is counted. One that runs out of steps may have up to 50 meV left. The size correction (after Kumagai and Oba) uses a static permittivity of 3.2 to 8.5 by axis.", "Only the nearest neighbours are listed, so longer bonds may be left out.", "The remaining notes are on the crystal's structure and ground state.", "The gap in r²SCAN+rVV10 is typically 20 to 30% too narrow, by our tests."], "caution": "Some of these results are doubtful; see the notes after them.", "structure": {"cell": {"a": 5.673, "b": 4.392, "c": 14.001}, "sites": [["Li", "4c", 0.1235, 0.25, 0.0737], ["B", "4c", 0.0785, 0.25, 0.8998], ["N", "4c", 0.4235, 0.25, 0.15], ["H", "4c", 0.2629, 0.25, 0.9454], ["H", "4c", 0.3876, 0.25, 0.2212], ["H", "4c", 0.408, 0.25, 0.5459], ["H", "8d", 0.0291, 0.0666, 0.3616], ["H", "8d", 0.0714, 0.0261, 0.8487]], "relaxed_in": "r²SCAN+rVV10", "starting_structure": "a calculated one from the Materials Project"}, "values": {"host_band_gap_eV": 10.15, "stable_charges": [1, -1], "transition_levels": [{"charges": "+1/-1", "above_valence_band_eV": 6.21, "below_conduction_band_eV": 3.94}]}, "ground_state": {"method": "r²SCAN+rVV10", "program": "our DFT code", "energy_above_hull_meV_per_atom": 0, "magnetic_order": "none"}, "notes_on_the_results": {"notes": ["VASP then ran DD-RSH-CAM on three of the defect's structures and on the perfect cell, with the atoms held. Those are the states that were stable in r²SCAN or might become so, and the hybrid hasn't tested any other charge. The valence-band top is the perfect cell's highest level, moved by r²SCAN's step from its k-point to the true top, and the gap of 10.1 eV is DD-RSH-CAM's by our DFT code. DD-RSH-CAM's share of exact exchange falls from 100% at short range to 45% at long range, which is the inverse of the crystal's electronic permittivity, and is half way between at 0.4 Å.", "As the Fermi level rises through the gap, the defect's charge goes from +1 to −1. (+1/−1) lies 6.21 eV above the valence-band top and 3.94 eV below the conduction-band bottom. It takes more than one electron at once (negative U), and there the charge 0 lies 0.63 eV higher.", "Counting from the valence-band top, the study from r²SCAN+rVV10's energies, in HSE06's gap of 7.4 eV, has (+1/−1) at 4.39 eV. That puts (+1/−1) 2.99 eV below HSE06's conduction-band bottom.", "At a charge of +1, one H atom nearby moves 1.8 Å away from the site, and then has 1 H at 0.88 Å, while one other H atom moves 1.0 Å, and 4 atoms have between them formed 2 H–H bonds of 0.76 to 0.88 Å. At a charge of −1, one H atom nearby moves 2.0 Å, and then has 1 H at 0.77 Å, while 2 other H atoms move 1.1 to 1.4 Å.", "At a charge of +1, DD-RSH-CAM leaves a force of 1.0 eV/Å, net of any in the perfect cell, on an atom, so that state might gain up to some tenths of an eV by relaxing."]}, "run_times": {"this_property": ["Our DFT code, r²SCAN DFPT permittivity and Born charges with their ground state (40 atoms, 24 k-points, further k-points of its own for the field's response): 15 s on 4 vCPUs (Intel Xeon 6975P-C).", "Our DFT code, RPA@r²SCAN dielectric matrix at one q-point with its ground state (40 atoms, 4 k-points, 1,455 empty bands, 150 eV screening cutoff): 45 s on 16 vCPUs (AMD EPYC).", "Our DFT code, DD-RSH-CAM single point (40 atoms, 18 k-points): 43 s on 16 vCPUs (Intel Xeon).", "Our DFT code, r²SCAN single point (40 atoms, 24 k-points): 7 s on 4 vCPUs (Intel Xeon 6975P-C).", "Our DFT code, r²SCAN single point (40 atoms, 112 k-points): 5 s on 16 vCPUs (AMD EPYC).", "Our DFT code, r²SCAN single point with band energies, 3 runs (40 atoms): from 12 s (64 k-points, bands at 4 k-points) to 17 s (24 k-points, bands at 78 k-points) on 4 vCPUs, summing to 42 s.", "Our DFT code, HSE06 single point (40 atoms, 18 k-points): 31 s on 16 vCPUs (AMD EPYC).", "Our DFT code, r²SCAN DFPT Γ-point phonons, permittivity and Born charges with their ground state (40 atoms, 24 k-points, further k-points of its own for the field's response): 2.1 min on 4 vCPUs (Intel Xeon Platinum 8488C).", "pydefect, finite-size charge corrections, 15 runs: 2 to 3 s each on 4 vCPUs (AMD EPYC), summing to 35 s.", "Its runs, timed or not, include those on the perfect crystal, and the semilocal search for the defect's structures."]}}